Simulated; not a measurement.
{"formula": "Ba3Gd2IrO9", "space_group": "P-3m1", "property": "relaxed structure and formation energy", "method": {"name": "r²SCAN", "program": "dft", "known_error": "On oxides and halides in our tests, it missed measured formation enthalpies by 0.07 eV per atom and volumes by 1% on average. Its competing phases and elements may have used any of our builds. Put on one zero, their energies agreed within 0.13 meV per atom in nine of ten, but about one magnetic run in fifty ended in another state."}, "notes": ["A learned potential took the relaxation's first steps, and DFT finished it. No distortion of lower symmetry was looked for, except any that an order of spins or orbitals brings, so the crystal may be unstable against one.", "The values with spin–orbit coupling rest on a further run, with no atom moved and the spins started along c. All the others leave it out.", "The hull is built from a list of measured and predicted phases of these elements, in the same method. Most of those were relaxed by a learned potential and then loosely by DFT, which in a few left the potential's cell as it was.", "In our tests the cohesive energies of 22 transition metals missed by 0.4 eV per atom on average, and a compound carries its elements' errors in proportion.", "A label such as Ba1 counts that element's sites, in the structure's order.", "The formation energy is relative to bcc Ba, ferromagnetic hcp Gd, fcc Ir and O₂ molecules.", "Our list of phases has no other structure of this formula, so none was compared.", "The magnetic orders were compared without spin–orbit coupling, which is strong on Ir, and can change which is lowest.", "r²SCAN can choose the wrong magnetic order, or give one to a crystal that really has none."], "caution": "Some of these results are doubtful; see the notes after them.", "structure": {"cell": {"a": 6.082, "c": 7.393}, "sites": [["Ba", "1a", 0, 0, 0], ["Ba", "2d", "1/3", "2/3", 0.3169], ["Gd", "2d", "1/3", "2/3", 0.8251], ["Ir", "1b", 0, 0, 0.5], ["O", "3e", 0.5, 0, 0], ["O", "6i", 0.1506, 0.8494, 0.649]], "relaxed_in": "r²SCAN", "before_relaxation": {"source": "a guess, made by putting other elements into another crystal's structure, and relaxing or resizing it with learned potentials", "space_group": "P-3m1", "cell": {"a": 6.075, "c": 7.399}, "sites": [["Ba", "1a", 0, 0, 0], ["Ba", "2d", "1/3", "2/3", 0.3165], ["Gd", "2d", "1/3", "2/3", 0.8248], ["Ir", "1b", 0, 0, 0.5], ["O", "3e", 0.5, 0, 0], ["O", "6i", 0.1515, 0.8485, 0.6498]]}}, "values": {"formation_energy_eV_per_atom": -2.743, "energy_above_hull_meV_per_atom": 2, "cohesive_energy_eV_per_atom": 5.87, "band_gap_eV": 0.65, "gap_is_direct": false, "least_direct_gap_eV": 0.68, "density_g_per_cm3": 7.45, "volume_Å3_per_atom": 15.79, "magnetic_order": "ferrimagnetic", "kind_of_order_is_decided_in_this_method": true, "net_moment_μB_per_formula_unit": 11.0, "formation_energy_with_spin_orbit_eV_per_atom": -2.749, "band_gap_with_spin_orbit_eV": 0.58, "dimensions_of_bonding": 3, "is_polar": false, "nearest_neighbours_Å": {"Ir–O": 1.93, "Gd–O": 2.18, "Ba–O": 2.93}, "neighbours": {"Ba1": "12 O at 3.04 Å [BaO₁₂ cuboctahedron]", "Ba2": "12 O (3 at 2.93, 6 at 3.06 and 3 at 3.12 Å) [BaO₁₂ cuboctahedron]", "Gd": "6 O (3 at 2.18 and 3 at 2.32 Å) [GdO₆ octahedron]", "Ir": "6 O at 1.93 Å [IrO₆ octahedron]", "O1": "2 Gd at 2.18 Å (180° apart) and 4 Ba (2 at 2.93 and 2 at 3.04 Å)", "O2": "1 Ir at 1.93 Å, 1 Gd at 2.32 Å and 4 Ba (1 at 3.04, 2 at 3.06 and 1 at 3.12 Å)"}, "shortest_distances_of_other_pairs_Å": {"Ba–Gd": 3.64, "Ba–Ir": 3.7}, "lowest_mixture_of_other_formulas": [{"formula": "Ba2GdIrO6", "space_group": "Fm-3m", "share_of_atoms": 0.667, "formation_energy_eV_per_atom": -2.586, "structure_is_by_analogy": true}, {"formula": "BaGd2O4", "space_group": "Pnma", "share_of_atoms": 0.233, "formation_energy_eV_per_atom": -3.479, "structure_is_from": "the Materials Project"}, {"formula": "BaO2", "space_group": "I4/mmm", "share_of_atoms": 0.1, "formation_energy_eV_per_atom": -2.087, "structure_is_from": "the Materials Project"}], "energy_above_that_mixture_meV_per_atom": 2}, "notes_on_the_results": {"notes": ["Through its 12 O, Ba1 shares faces with 6 Ba, 6 Gd and 2 Ir, and corners with 12 Ba. Through its 12 O, Ba2 shares faces with 6 Ba, 5 Gd and 3 Ir, and corners with 12 Ba. Through its 6 O, Gd shares faces with 8 Ba, and corners with 3 Gd (Gd–O–Gd 180°) and 3 Ir. Through its 6 O, Ir shares faces with 8 Ba, and corners with 6 Gd.", "The relaxed crystal is itself among the listed phases, one built by analogy with a form of Ba₃Lu₂MoO₉.", "The band gap is indirect, from Γ to L. Both edges of the gap belong to the majority spin. The least direct gap within one spin lies at Γ.", "Without a U, the gap in r²SCAN of a compound with moments on an open d shell can be several times too narrow."]}, "run_times": {"relaxation_and_ground_state": ["The learned potential PET-OMat, first guess at the structure, which DFT may not use (15 atoms): 9 s on 4 vCPUs (Intel Xeon).", "r²SCAN single point, 9 runs (spin-polarised): from 15 s (15 atoms, 4×4×4 k-mesh, light settings) to 40 s (15 atoms, 144 k-points) on 4 vCPUs (Intel Xeon), summing to 4.5 min.", "r²SCAN single point, 5 runs (30 atoms, spin-polarised): from 22 s to 31 s (both of those: 32 k-points, light settings) on 16 vCPUs (Intel Xeon), summing to 2.2 min.", "r²SCAN relaxation, 3 runs (spin-polarised): from 18 s (15 atoms, 100 k-points, 5 steps) to 38 s (30 atoms, 50 k-points, 5 steps) on 16 vCPUs (Intel Xeon), summing to 78 s.", "r²SCAN single point with band energies, 2 runs (15 atoms, 144 k-points, spin-polarised): 31 s (bands at 74 k-points) and 34 s (bands at 19 k-points) on 16 vCPUs (Intel Xeon).", "r²SCAN single point with band energies (15 atoms, 4×4×4 k-mesh, bands at 12 k-points, spin-polarised): 34 s on 4 vCPUs (Intel Xeon).", "r²SCAN+SOC single point with band energies (15 atoms, 4×4×4 k-mesh, bands at 12 k-points): 48 s on 16 vCPUs (Intel Xeon).", "Together these used 1.8 vCPU-hours."]}}